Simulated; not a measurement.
{"molecule": "SiF(NMe2)3", "what": "How tris(dimethylamino)fluorosilane ionises, takes up an electron and breaks into ions, in the gas", "formula": "C6H18FN3Si", "ligands": {"NMe2": "dimethylamido"}, "about": "Each species is calculated as one molecule in vacuum, in its lowest form found. Molecules are chosen to fill series, and some have never been made.", "series": ["The ions of Si(NMe2)3X, in the gas", "The ions of SiFX3, in the gas", "The ions of SiF₄₋ₙ(NMe2)ₙ, in the gas", "The ions of SiF(NMe2)ₙ, in the gas", "Ions by the loss of X from Si(NMe2)3X, in the gas", "Ions by the loss of F from SiFX3, in the gas", "Ions by the loss of F from SiF₄₋ₙ(NMe2)ₙ, in the gas", "Ions by the loss of F from SiF(NMe2)ₙ, in the gas", "Ions by the loss of NMe2 from Si(NMe2)3X, in the gas", "Ions by the loss of X from SiFX3, in the gas", "Ions by the loss of NMe2 from SiF₄₋ₙ(NMe2)ₙ, in the gas", "Ions by the loss of NMe2 from SiF(NMe2)ₙ, in the gas"], "method": {"program": "PySCF 2.15.1, with density fitting. Our own code converges most of its orbitals, by direct minimisation, moves the atoms, and does some of its sums in a faster order.", "structures": "Relaxed in ωB97X-D3(BJ) and def2-TZVP (def2-SVP on C and H past 12 atoms), with core potentials beyond Kr, and with diffuse s and p functions for an anion. Differences of its forces gave the harmonic vibrations. Hirshfeld's charges and spins rest on spherical, spin-restricted Hartree–Fock atoms in their ground configurations, with fractional fillings.", "search": "A neutral's shapes, conformers and spins were searched with the learned potential OrbMol-v2, and then with DFT. Each ion was relaxed in its likely spins, first in def2-SVP, from the neutral's structure, from forms that the potential proposed and, with up to 8 atoms, from stretched and bent ones. NMe2⁺ also started with a hydrogen moved on to the radical's N, O or S. An ion is given in the lowest form that any start reached, even if its bonds changed. Other isomers weren't searched for, and may lie lower.", "energies": "Differences of single points on those structures, with all electrons and scalar relativity (X2C), in x2c-TZVPPall with diffuse s, p and d functions (on H, x2c-TZVPall with a diffuse s). Each electronic state is the lowest found in ωB97X-D3(BJ), and the other methods start from it. Open shells are unrestricted, and so is a singlet where that was found to lower it. The main method is ωB97M-V, whose VV10 term is added after convergence, and B2GP-PLYP is a double hybrid. Each species has the spin that is lowest in ωB97M-V, unless all three other functionals put another lower. PBE0, and r²SCAN more so, tend to spread a hole or an extra electron too widely, which makes such ions too stable. An anion counts only if it holds its electron, in ωB97M-V and at its own structure, since the energy of one that doesn't depends on the basis.", "shared_terms": "Every method's value includes the same spin–orbit shift, from two-component X2C with Boettger's screening, in a split-valence basis, with 30% exact and 70% non-collinear Slater exchange, whose spin part is scaled where a transition metal's spin would otherwise change. In tests that scaling itself lowered a state by up to 0.14 eV (2% of an ionisation energy), and which states had it isn't recorded. The shift can also miss much of a degenerate level's lowering, which matters most in small radicals of heavy metals. Adiabatic values and thresholds are for 0 K, with the same unscaled zero-point energies. Vertical ones have none. An affinity is positive where the anion lies below the neutral.", "neutrals_whose_search_was_refined_in_PBE0-D3(BJ)_in_dft": ["SiF(NMe2)3", "Si(NMe2)3", "SiF(NMe2)2", "NMe2"]}, "checks_against_measurements": ["On 58 measured vertical ionisation energies of main-group molecules (all closed-shell, and mostly halides, hydrides and organics), ωB97M-V is off by a mean of 0.14 eV (1.3%), which passes the limit of 3% that was set beforehand, as do its trends. It had no case like this one, so this counts as unchecked.", "On 34 measured adiabatic ionisation energies of main-group molecules (mostly small hydrides, halides and alkyls, and none of Ga, In, Sn or Zn), ωB97M-V is off by a mean of 0.16 eV (1.6%), which passes the limit of 3% that was set beforehand, as do its trends. It had no case like this one, so this counts as unchecked.", "On 16 measured thresholds of dissociative ionisation (of halomethanes, three hydrides and three carbonyls), ωB97M-V is off by a mean of 0.25 eV (2.1%), which passes the limit of 3% that was set beforehand, as do its trends. It had no case like this one, so this counts as unchecked.", "Vertical affinities and the other thresholds have no check of their own."], "check_of_the_search": "120 of these molecules, of up to 25 atoms, were drawn at random and calculated again from other starts, with twice the search. Of 63 main-group ones, 59 kept their ionisation energies and adiabatic affinity within 0.05 eV (about 0.5% of an ionisation energy), and in 1 a value changed by over 0.2 eV or only one search found the ion. Of 57 with a transition metal, 54 kept their ionisation energies and adiabatic affinity within 0.05 eV (about 0.5% of an ionisation energy), and in none a value changed by over 0.2 eV or only one search found the ion.", "check_in_a_second_code": "Psi4 1.11 repeated ωB97M-V's single points for 56 small molecules drawn at random, from its own first guess and with no search for the electronic state. Of 99 adiabatic ionisation energies and affinities, 88 agree within 0.02 eV (about 0.2% of an ionisation energy, or 1% of an affinity), and 9 differ by over 0.1 eV. In 8 of those Psi4's total energies are the higher, as they would be if it stopped in a higher state. The median difference is 0.3 meV. ", "ionisation": {"vertical_ionisation_energy": {"eV": {"ωB97M-V": 8.39, "PBE0-D3(BJ)": 7.96, "r²SCAN-D4": 7.61, "B2GP-PLYP-D3(BJ)": 8.37}, "agreement": "They agree on its sign, and span 0.78 eV (9% of ωB97M-V's).", "of_which_eV": {"spin–orbit": 0.0}}, "adiabatic_ionisation_energy": {"eV": {"ωB97M-V": 7.61, "PBE0-D3(BJ)": 7.29, "r²SCAN-D4": 7.07, "B2GP-PLYP-D3(BJ)": 7.45}, "agreement": "They agree on its sign, and span 0.54 eV (7% of ωB97M-V's).", "of_which_eV": {"zero-point": -0.01, "spin–orbit": 0.0}}, "the_ion's_relaxation_from_the_neutral's_structure_in_ωB97M-V_eV": -0.77, "the_orbital_that_is_emptied_in_ωB97M-V": {"percent_on": {"N 2p": 71, "H 1s": 18, "C 2p": 4}, "rms_radius_Å": 1.5, "without_that_electron_it_is_a": "doublet"}}, "attachment": {"notes": ["At the neutral's structure, SiF(NMe2)3⁻ isn't bound in these calculations, so no vertical affinity is given.", "No form of SiF(NMe2)3⁻ was found that holds its electron and lies less than 1 eV above SiF(NMe2)3, in ωB97X-D3(BJ) and without zero-point energy."]}, "breaking": {"a_threshold_is": "The least energy that an electron has to bring, for two parts at rest in their lowest forms. An ion can appear later than that, since no barrier or rate of breaking is calculated, and attachment happens only at the molecule's resonances, which aren't calculated either. A negative threshold means that the step gives out energy. To break a bond into neutrals or an ion pair, an electron usually has to excite the molecule first, which can take several eV more than the energy given. Only the breaks that are listed were calculated, and another, such as one within a ligand or the loss of H2 or HX, may need less.", "breaks": [{"parts": [{"species": "Si(NMe2)3", "name": "tris(dimethylamido)silicon", "spins": {"Si(NMe2)3": "doublet", "Si(NMe2)3⁺": "singlet", "Si(NMe2)3⁻": "singlet"}, "in_ωB97M-V_eV": {"adiabatic ionisation energy": 4.78, "adiabatic electron affinity": 1.13}}, {"species": "F", "name": "fluorine atom", "spins": {"F": "doublet", "F⁺": "triplet", "F⁻": "singlet"}, "in_ωB97M-V_eV": {"adiabatic ionisation energy": 17.43, "adiabatic electron affinity": 3.34}}], "thresholds": [{"bond dissociation energy at 0 K": "SiF(NMe2)3 → Si(NMe2)3 + F", "eV": {"ωB97M-V": 7.08, "PBE0-D3(BJ)": 6.74, "r²SCAN-D4": 6.82, "B2GP-PLYP-D3(BJ)": 6.96}, "agreement": "They agree on its sign, and span 0.34 eV (5% of ωB97M-V's).", "of_which_eV": {"zero-point": -0.12, "spin–orbit": 0.0}}, {"dissociative ionisation": "e⁻ + SiF(NMe2)3 → Si(NMe2)3⁺ + F + 2 e⁻", "eV": {"ωB97M-V": 11.86, "PBE0-D3(BJ)": 11.73, "r²SCAN-D4": 11.83, "B2GP-PLYP-D3(BJ)": 11.77}, "agreement": "They agree on its sign, and span 0.13 eV (1% of ωB97M-V's).", "of_which_eV": {"zero-point": 0.01, "spin–orbit": 0.0}, "dissociation_energy_of_SiF(NMe2)3⁺_into_these_in_ωB97M-V_eV": 4.24}, {"dissociative ionisation": "e⁻ + SiF(NMe2)3 → Si(NMe2)3 + F⁺ + 2 e⁻", "eV": {"ωB97M-V": 24.51, "PBE0-D3(BJ)": 24.17, "r²SCAN-D4": 24.34, "B2GP-PLYP-D3(BJ)": 24.33}, "agreement": "They agree on its sign, and span 0.34 eV (1% of ωB97M-V's).", "of_which_eV": {"zero-point": -0.12, "spin–orbit": 0.0}, "dissociation_energy_of_SiF(NMe2)3⁺_into_these_in_ωB97M-V_eV": 16.9}, {"dissociative attachment": "e⁻ + SiF(NMe2)3 → Si(NMe2)3⁻ + F", "eV": {"ωB97M-V": 5.95, "PBE0-D3(BJ)": 5.85, "r²SCAN-D4": 5.95, "B2GP-PLYP-D3(BJ)": 6.04}, "agreement": "They agree on its sign, and span 0.19 eV (3% of ωB97M-V's).", "of_which_eV": {"zero-point": -0.2, "spin–orbit": 0.0}}, {"dissociative attachment": "e⁻ + SiF(NMe2)3 → Si(NMe2)3 + F⁻", "eV": {"ωB97M-V": 3.74, "PBE0-D3(BJ)": 3.52, "r²SCAN-D4": 3.53, "B2GP-PLYP-D3(BJ)": 3.61}, "agreement": "They agree on its sign, and span 0.22 eV (6% of ωB97M-V's).", "of_which_eV": {"zero-point": -0.12, "spin–orbit": 0.0}}, {"ion pair": "e⁻ + SiF(NMe2)3 → Si(NMe2)3⁺ + F⁻ + e⁻", "eV": {"ωB97M-V": 8.52, "PBE0-D3(BJ)": 8.51, "r²SCAN-D4": 8.54, "B2GP-PLYP-D3(BJ)": 8.41}, "agreement": "They agree on its sign, and span 0.13 eV (2% of ωB97M-V's).", "of_which_eV": {"zero-point": 0.01, "spin–orbit": 0.0}}]}, {"parts": [{"species": "SiF(NMe2)2", "name": "bis(dimethylamido)fluorosilicon", "spins": {"SiF(NMe2)2": "doublet", "SiF(NMe2)2⁺": "singlet", "SiF(NMe2)2⁻": "singlet"}, "in_ωB97M-V_eV": {"adiabatic ionisation energy": 5.74, "adiabatic electron affinity": 1.43}}, {"species": "NMe2", "name": "dimethylaminyl radical", "spins": {"NMe2": "doublet", "NMe2⁺": "singlet", "NMe2⁻": "singlet"}, "in_ωB97M-V_eV": {"adiabatic ionisation energy, to NMe2⁺ (rearranged)": 5.76, "adiabatic electron affinity": 0.47}, "notes": ["NMe2⁺ has 1 stretched or broken C–H bond (1.97 Å) and 1 new N–H contact at a bonding distance (1.02 Å).", "In the search's def2-SVP, the lowest form with the neutral's bonds is a triplet 3.2 eV higher, which may not be a minimum."]}], "thresholds": [{"bond dissociation energy at 0 K": "SiF(NMe2)3 → SiF(NMe2)2 + NMe2", "eV": {"ωB97M-V": 4.43, "PBE0-D3(BJ)": 4.11, "r²SCAN-D4": 3.96, "B2GP-PLYP-D3(BJ)": 4.32}, "agreement": "They agree on its sign, and span 0.47 eV (11% of ωB97M-V's).", "of_which_eV": {"zero-point": -0.16, "spin–orbit": 0.0}}, {"dissociative ionisation": "e⁻ + SiF(NMe2)3 → SiF(NMe2)2⁺ + NMe2 + 2 e⁻", "eV": {"ωB97M-V": 10.16, "PBE0-D3(BJ)": 10.05, "r²SCAN-D4": 9.92, "B2GP-PLYP-D3(BJ)": 10.09}, "agreement": "They agree on its sign, and span 0.24 eV (2% of ωB97M-V's).", "of_which_eV": {"zero-point": -0.09, "spin–orbit": 0.0}, "dissociation_energy_of_SiF(NMe2)3⁺_into_these_in_ωB97M-V_eV": 2.55}, {"dissociative ionisation": "e⁻ + SiF(NMe2)3 → SiF(NMe2)2 + NMe2⁺ (rearranged) + 2 e⁻", "eV": {"ωB97M-V": 10.18, "PBE0-D3(BJ)": 10.0, "r²SCAN-D4": 9.95, "B2GP-PLYP-D3(BJ)": 10.05}, "agreement": "They agree on its sign, and span 0.23 eV (2% of ωB97M-V's).", "of_which_eV": {"zero-point": -0.01, "spin–orbit": 0.0}, "dissociation_energy_of_SiF(NMe2)3⁺_into_these_in_ωB97M-V_eV": 2.57}, {"dissociative attachment": "e⁻ + SiF(NMe2)3 → SiF(NMe2)2⁻ + NMe2", "eV": {"ωB97M-V": 2.99, "PBE0-D3(BJ)": 2.93, "r²SCAN-D4": 2.81, "B2GP-PLYP-D3(BJ)": 3.11}, "agreement": "They agree on its sign, and span 0.30 eV (10% of ωB97M-V's).", "of_which_eV": {"zero-point": -0.26, "spin–orbit": 0.0}}, {"dissociative attachment": "e⁻ + SiF(NMe2)3 → SiF(NMe2)2 + NMe2⁻", "eV": {"ωB97M-V": 3.96, "PBE0-D3(BJ)": 3.72, "r²SCAN-D4": 3.56, "B2GP-PLYP-D3(BJ)": 3.86}, "agreement": "They agree on its sign, and span 0.40 eV (10% of ωB97M-V's).", "of_which_eV": {"zero-point": -0.24, "spin–orbit": 0.0}}, {"ion pair": "e⁻ + SiF(NMe2)3 → SiF(NMe2)2⁻ + NMe2⁺ (rearranged) + e⁻", "eV": {"ωB97M-V": 8.75, "PBE0-D3(BJ)": 8.81, "r²SCAN-D4": 8.8, "B2GP-PLYP-D3(BJ)": 8.84}, "agreement": "They agree on its sign, and span 0.09 eV (1% of ωB97M-V's).", "of_which_eV": {"zero-point": -0.11, "spin–orbit": 0.0}}]}], "notes": ["In ωB97M-V the lowest dissociative ionisation here is e⁻ + SiF(NMe2)3 → SiF(NMe2)2⁺ + NMe2 + 2 e⁻, at 10.16 eV. Another is lower in PBE0-D3(BJ) and B2GP-PLYP-D3(BJ).", "In ωB97M-V the lowest dissociative attachment here is e⁻ + SiF(NMe2)3 → SiF(NMe2)2⁻ + NMe2, at 2.99 eV. It's the lowest in the other methods too."]}, "structures": [{"species": "SiF(NMe2)3", "spin": "singlet", "in_ωB97X-D3(BJ)": {"parts": [{"part": "Si", "count": 1, "Hirshfeld_charge_e": 0.49}, {"part": "F", "count": 1, "distances_Å": {"Si–F": 1.614}, "Hirshfeld_charge_e": -0.21}, {"part": "NMe2", "count": 3, "distances_Å": {"Si–N": 1.702}, "Hirshfeld_charge_e": -0.09}], "angles_degrees": {"F–Si–N": [107], "N–Si–N": [112]}, "zero_point_energy_eV": 6.898, "atoms_Å": "Si 0.000 0.000 0.000; F 1.087 1.162 0.271; C 1.233 -1.515 1.932; N 0.667 -1.447 0.599; C 0.543 -2.726 -0.064; H 1.310 -0.508 2.368; H 2.249 -1.952 1.912; H 0.615 -2.135 2.611; H -0.114 -3.420 0.498; H 0.116 -2.593 -1.068; H 1.528 -3.218 -0.173; C 0.869 -0.131 -2.603; N -0.249 -0.063 -1.683; C -1.542 -0.263 -2.298; H 0.782 0.637 -3.395; H 1.815 0.044 -2.070; H 0.934 -1.119 -3.100; H -1.739 0.500 -3.075; H -2.337 -0.192 -1.543; H -1.619 -1.256 -2.784; C -1.987 1.768 0.688; N -1.416 0.443 0.834; C -2.248 -0.489 1.561; H -1.296 2.424 0.138; H -2.179 2.231 1.673; H -2.947 1.743 0.135; H -1.747 -1.465 1.638; H -3.226 -0.645 1.064; H -2.453 -0.129 2.587"}}, {"species": "SiF(NMe2)3⁺", "spin": "doublet", "⟨S²⟩_in_ωB97M-V": 0.76, "starts_relaxed": {"by the learned potential": 32, "by DFT": 2}, "in_ωB97X-D3(BJ)": {"parts": [{"part": "Si", "count": 1, "Hirshfeld_charge_e": 0.55, "Hirshfeld_spin": 0.01}, {"part": "F", "count": 1, "distances_Å": {"Si–F": 1.585}, "Hirshfeld_charge_e": -0.17, "Hirshfeld_spin": 0.0}, {"part": "NMe2", "count": 2, "distances_Å": {"Si–N": 1.735}, "Hirshfeld_charge_e": 0.27, "Hirshfeld_spin": 0.48}, {"part": "NMe2", "count": 1, "distances_Å": {"Si–N": 1.662}, "Hirshfeld_charge_e": 0.06, "Hirshfeld_spin": 0.0}], "angles_degrees": {"F–Si–N": [106, 119], "N–Si–N": [98, 113]}, "zero_point_energy_eV": 6.89, "atoms_Å": "Si 0.000 0.000 0.000; F 0.761 0.964 1.002; C 0.091 -2.753 -0.377; N 0.671 -1.579 0.255; C 2.012 -1.766 0.789; H -0.920 -2.535 -0.742; H 0.039 -3.575 0.356; H 0.721 -3.093 -1.218; H 2.710 -2.068 -0.011; H 2.372 -0.847 1.266; H 1.993 -2.572 1.541; C 2.035 0.836 -1.721; N 0.688 0.307 -1.566; C 0.114 -0.279 -2.766; H 2.030 1.614 -2.503; H 2.389 1.279 -0.783; H 2.729 0.039 -2.043; H 0.075 0.483 -3.562; H -0.902 -0.643 -2.569; H 0.740 -1.112 -3.130; C -2.430 1.011 -0.747; N -1.662 0.004 -0.015; C -2.446 -0.757 0.958; H -1.779 1.579 -1.428; H -2.904 1.726 -0.056; H -3.220 0.528 -1.347; H -1.806 -1.463 1.508; H -3.237 -1.332 0.448; H -2.921 -0.087 1.693"}}], "run_times": ["ωB97X-D3(BJ) relaxations of a neutral species, with its vibrations, and its single points in four functionals and with spin–orbit coupling, and its ions at that structure, its Hartree–Fock orbitals and its dipole in small fields, in PySCF, 2 runs (28 to 29 atoms): 1,308 to 2,787 s each on 16 vCPUs (AMD EPYC).", "search over the ions' shapes, conformers and spins, with the learned potential OrbMol-v2, 4 runs (9 to 29 atoms): 78 to 278 s each on 4 vCPUs (AMD EPYC, Intel Xeon).", "ωB97X-D3(BJ) relaxations of a cation, with its vibrations, and its single points in four functionals and with spin–orbit coupling, in PySCF, 2 runs (28 to 29 atoms): 1,251 to 2,315 s each on 16 vCPUs (AMD EPYC, Intel Xeon).", "ωB97X-D3(BJ) relaxations of an anion, in PySCF (29 atoms): 987 s on 16 vCPUs (Intel Xeon).", "ωB97X-D3(BJ) relaxations of an anion, with its vibrations, and its single points in four functionals and with spin–orbit coupling, in PySCF (28 atoms): 1,355 s on 16 vCPUs (AMD EPYC).", "ωB97X-D3(BJ) relaxations of a neutral species, with its vibrations, and its single points in four functionals and with spin–orbit coupling, and its ions at that structure, its Hartree–Fock orbitals and its dipole in small fields, in PySCF, 2 runs (1 to 9 atoms): 14 to 333 s each on 4 vCPUs (AMD EPYC).", "ωB97X-D3(BJ) relaxations of a cation, with its vibrations, and its single points in four functionals and with spin–orbit coupling, in PySCF, 2 runs (1 to 9 atoms): 10 to 185 s each on 4 vCPUs (AMD EPYC, Intel Xeon).", "ωB97X-D3(BJ) relaxations of an anion, with its vibrations, and its single points in four functionals and with spin–orbit coupling, in PySCF, 2 runs (1 to 9 atoms): 13 to 236 s each on 4 vCPUs (AMD EPYC).", "ωB97X-D3(BJ) relaxations of a neutral species, with its vibrations, and its single points in four functionals and with spin–orbit coupling, and its ions at that structure, its Hartree–Fock orbitals and its dipole in small fields, in PySCF (20 atoms): 1,213 s on 8 vCPUs (AMD EPYC).", "ωB97X-D3(BJ) relaxations of a cation, with its vibrations, and its single points in four functionals and with spin–orbit coupling, in PySCF (20 atoms): 751 s on 8 vCPUs (Intel Xeon).", "ωB97X-D3(BJ) relaxations of an anion, with its vibrations, and its single points in four functionals and with spin–orbit coupling, in PySCF (20 atoms): 985 s on 8 vCPUs (AMD EPYC)."]}